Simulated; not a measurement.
{"material": "amorphous SiO₂/largely crystalline HfO₂ with an oxide layer of 50% Dy and 50% Ra", "family": "dipole layers between amorphous silica and largely crystalline hafnia", "design": {"dopant": "Dy", "codopant": "Ra", "share": 50}, "added_cations_1e14_per_cm2": {"Dy": 3.63, "Ra": 3.63}, "method": "Learned potentials made this structure. NEP89 quenched the two films, and PET-MAD relaxed them, and then, with every mass set to 25 u, melted the middle of the stack at 5000 K, held it at 3200 K for 4.5 ps, cooled it to 1400 K in 9 ps and then to 100 K, and relaxed it. r²SCAN in our DFT code at 500 eV (PAW, Γ point, dipole correction) then relaxed it for up to 12 steps, towards 0.12 eV/Å. Atoms tagged 0 stayed where the potentials put them, and those tagged 2 moved as one body. The undoped stacks' and crystalline oxides' values were calculated beforehand in our DFT code, with the same PAW files. A threshold shift is the vacuum step of a blank, which is the same stack with a layer of HfO₂, less this stack's. The learned potential is poor for open 4f shells, so it melted Y in place of Dy, and only the DFT relaxation tells the two apart. There Dy is trivalent, with its 4f electrons held in the core, so their levels are left out of the gap.", "check_against_measurements": "This method missed its check: for six elements, differences between mean shifts were 0.32 V off, where 0.25 was allowed and predicting no change gives 0.44. That supports a large change's direction, and not its size. The other quantities are unchecked. Measured with Dy alone, in other stacks: about −0.25 V from a 1 nm cap, of which an unknown share reached the interface (Van Elshocht et al., Journal of Vacuum Science and Technology B 27, 209, 2009). No measured shift was compared for Ra.", "limits": "There is no silicon channel, gate metal or fixed charge, and the layer was put at the interface by hand. The potentials have no explicit long-range electrostatics. PET-MAD's energies favour large dipoles more than r²SCAN's do, so it probably exaggerates differences between layers. The slab's free faces can set its gap. The melt's height is fixed by an assumed volume for each oxide, which the added thickness mostly repeats.", "note": "This is one small glass. Its step scatters from glass to glass by 0.6 to 1.2 V, depending on the layer, so only the mean of many is a prediction. A state's shares are as our DFT code divides it among the atoms, and another division would give other shares.", "caution": "Some of these results are doubtful; see the notes after them.", "zero_of_the_shifts": "The blank only adds HfO₂ to HfO₂, which should shift nothing, yet its vacuum step lies 0.26 ± 0.05 V from that of the stack with no layer, for an unknown cause. So the zero of these shifts is unsure by about that much, and those from the blank were mostly more negative than the measured ones.", "threshold_shift_of_all_cells_V": {"mean": -0.805, "standard_error": 0.084, "cells": 126, "mean_from_the_stack_with_no_layer": -0.534}, "r2SCAN": {"vacuum_step_hafnia_less_silica_eV": -0.851, "slab_gap_eV": 4.096, "highest_filled_state_shares": {"Si": 0.0, "O": 0.94, "Hf": 0.03, "Ra": 0.01, "Dy": 0.02}, "lowest_empty_state_shares": {"Si": 0.05, "O": 0.59, "Hf": 0.13, "Ra": 0.16, "Dy": 0.07}, "threshold_shift_V": -1.015, "largest_force_left_eV_per_angstrom": 0.11, "dopants": {"Dy": {"effective_coordination_number": 5.71, "oxygen_bond_angstrom": 2.293, "share_of_its_oxygens_on_Si": 0.4, "share_of_its_oxygens_on_Hf": 0.8}, "Ra": {"effective_coordination_number": 5.42, "oxygen_bond_angstrom": 2.773, "share_of_its_oxygens_on_Si": 0.5, "share_of_its_oxygens_on_Hf": 0.55}}, "Si_O_Si_bridges": 42, "oxygens_on_one_Si": 12, "O_O_bonds": 0}, "structure_from_the_learned_potentials": {"cell_angstrom": [10.5, 10.5, 30.0], "elements": "Si O O O O Si O Si O O O O O O O O Si O O O O Si Si O Si Si Si Si O O O O O O O O O Si O O O Si Si O O O Si O Si Si Si Si O O Si O O O O O O O Si Si O O Si Si O Si O O O O O O O Hf O O O O O O Hf Hf Hf Hf Hf Hf Hf O O Hf Hf Hf Hf Hf Hf Hf Hf Hf Hf O O O O O Hf O O O Hf O O Hf O O O O O O O O O O O O O Hf O O Hf O O O O O Hf O O O O O O O Ra Dy O O O Dy Ra Dy O O Ra Dy O O O Ra", "tags": "000001100110010111111111100010001000000110111110011101001001010011111110221112121112121112222121111112212212211121221112221222122211222211122112111111111111111111", "positions_angstrom": [[9.438, 1.567, 7.547], [3.667, 6.087, 7.706], [10.252, 8.343, 5.926], [7.912, 2.169, 7.7], [0.241, 3.894, 8.828], [9.77, 9.439, 12.141], [8.953, 0.691, 20.904], [0.986, 3.529, 7.455], [6.335, 0.138, 7.461], [6.336, 6.343, 12.229], [3.406, 10.325, 12.39], [3.45, 8.221, 9.23], [4.907, 9.695, 5.569], [1.768, 1.721, 11.048], [9.073, 8.654, 8.426], [3.457, 5.626, 13.597], [2.98, 5.78, 16.87], [9.885, 2.765, 13.42], [1.366, 5.928, 10.202], [5.293, 8.636, 11.525], [3.309, 7.23, 16.211], [6.093, 7.326, 10.963], [9.004, 2.211, 14.688], [1.53, 5.332, 16.285], [0.057, 5.152, 9.832], [6.342, 1.71, 7.816], [2.511, 9.424, 8.639], [1.383, 8.343, 6.13], [0.179, 8.881, 13.324], [2.467, 2.821, 7.577], [5.47, 8.047, 7.51], [5.261, 2.635, 7.0], [6.939, 1.218, 11.473], [9.355, 0.16, 6.766], [1.267, 4.969, 6.78], [10.402, 2.577, 6.691], [9.43, 6.233, 9.166], [3.481, 10.419, 5.981], [10.253, 1.352, 8.941], [1.654, 10.11, 9.786], [5.241, 6.56, 9.812], [2.72, 5.62, 6.46], [6.736, 4.85, 12.805], [9.938, 4.349, 11.146], [5.955, 2.156, 9.356], [4.361, 2.039, 11.416], [3.014, 1.454, 12.112], [7.583, 8.795, 6.181], [6.082, 9.27, 6.646], [5.872, 2.334, 10.948], [4.717, 9.437, 12.842], [8.964, 7.681, 9.69], [2.229, 6.995, 5.696], [10.141, 0.293, 11.34], [9.071, 9.065, 6.837], [2.196, 9.582, 5.411], [9.542, 0.927, 15.46], [1.453, 8.596, 7.736], [3.56, 4.339, 5.793], [7.445, 7.759, 10.246], [3.37, 10.364, 7.622], [9.781, 8.228, 11.008], [4.518, 7.212, 8.519], [3.714, 2.834, 6.48], [8.696, 3.419, 15.754], [5.853, 10.417, 13.476], [7.229, 0.542, 12.885], [9.859, 4.266, 12.743], [2.686, 2.157, 13.504], [0.664, 0.842, 10.215], [6.298, 3.741, 11.7], [3.457, 1.497, 5.55], [0.231, 9.819, 22.562], [3.736, 2.046, 22.771], [3.742, 3.414, 18.945], [0.403, 6.129, 18.752], [7.406, 0.826, 18.845], [7.234, 0.573, 24.151], [1.491, 2.528, 17.088], [7.23, 9.819, 22.564], [5.979, 6.59, 16.569], [5.462, 3.41, 20.897], [1.967, 0.665, 20.514], [5.482, 6.98, 24.582], [7.206, 4.759, 20.511], [3.734, 0.572, 24.15], [8.93, 2.042, 19.497], [7.23, 9.828, 20.425], [1.926, 7.444, 19.389], [1.982, 8.41, 23.047], [8.983, 3.164, 23.067], [8.981, 4.538, 24.536], [1.984, 1.723, 24.586], [9.14, 7.445, 18.469], [5.483, 8.41, 23.047], [0.189, 10.04, 20.464], [2.002, 2.183, 19.042], [5.407, 2.135, 19.017], [4.712, 6.514, 14.889], [3.707, 4.72, 20.438], [3.757, 10.078, 20.385], [7.232, 5.83, 24.161], [3.732, 5.83, 24.161], [5.493, 8.652, 20.838], [8.982, 6.979, 24.582], [5.481, 9.784, 24.514], [5.515, 0.643, 20.474], [1.98, 4.538, 24.536], [5.484, 3.162, 23.068], [8.349, 4.868, 13.043], [5.521, 5.804, 19.991], [0.02, 3.468, 19.097], [0.232, 5.829, 24.16], [8.798, 5.938, 20.184], [3.73, 4.57, 22.582], [0.233, 0.573, 24.15], [0.399, 8.694, 18.869], [1.961, 3.445, 20.817], [9.264, 8.54, 16.777], [0.231, 4.571, 22.58], [5.482, 4.538, 24.535], [7.233, 4.572, 22.581], [2.011, 5.969, 20.768], [0.233, 2.048, 22.771], [8.985, 9.782, 24.515], [1.981, 6.979, 24.58], [4.008, 4.763, 16.101], [3.733, 7.294, 22.765], [0.232, 7.293, 22.763], [8.983, 8.409, 23.047], [9.018, 8.674, 20.807], [8.678, 5.817, 17.24], [1.984, 3.162, 23.067], [8.984, 1.722, 24.589], [7.232, 7.293, 22.764], [7.234, 2.048, 22.772], [7.59, 1.669, 13.998], [8.934, 3.466, 21.007], [0.152, 4.918, 20.497], [5.485, 1.722, 24.589], [1.984, 9.785, 24.515], [1.939, 8.683, 20.969], [3.704, 0.927, 18.701], [3.728, 9.818, 22.562], [8.27, 9.788, 12.778], [5.886, 2.361, 17.082], [1.108, 10.344, 16.375], [5.337, 7.436, 18.598], [3.528, 8.657, 18.895], [7.344, 3.546, 18.9], [0.475, 5.1, 13.568], [6.728, 4.339, 16.611], [9.131, 7.111, 14.743], [10.375, 4.304, 17.146], [3.244, 5.978, 18.476], [4.454, 8.342, 13.981], [7.153, 10.409, 16.447], [2.382, 4.05, 14.503], [0.031, 0.926, 18.854], [6.16, 4.913, 14.327], [7.286, 8.467, 18.768], [2.141, 7.301, 12.006]]}, "structure_after_r2SCAN": {"cell_angstrom": [10.5, 10.5, 30.0], "elements": "Si O O O O Si O Si O O O O O O O O Si O O O O Si Si O Si Si Si Si O O O O O O O O O Si O O O Si Si O O O Si O Si Si Si Si O O Si O O O O O O O Si Si O O Si Si O Si O O O O O O O Hf O O O O O O Hf Hf Hf Hf Hf Hf Hf O O Hf Hf Hf Hf Hf Hf Hf Hf Hf Hf O O O O O Hf O O O Hf O O Hf O O O O O O O O O O O O O Hf O O Hf O O O O O Hf O O O O O O O Ra Dy O O O Dy Ra Dy O O Ra Dy O O O Ra", "tags": "000001100110010111111111100010001000000110111110011101001001010011111110221112121112121112222121111112212212211121221112221222122211222211122112111111111111111111", "positions_angstrom": [[9.438, 1.567, 7.547], [3.667, 6.087, 7.706], [10.252, 8.343, 5.926], [7.912, 2.169, 7.7], [0.241, 3.894, 8.828], [9.728, 9.486, 12.129], [8.732, 0.831, 20.443], [0.986, 3.529, 7.455], [6.335, 0.138, 7.461], [6.208, 6.404, 12.214], [3.348, 10.337, 12.164], [3.45, 8.221, 9.23], [4.907, 9.695, 5.569], [1.758, 1.789, 10.954], [9.073, 8.654, 8.426], [3.266, 5.508, 13.504], [2.936, 5.942, 16.614], [9.673, 2.706, 13.217], [1.454, 6.033, 9.959], [5.34, 8.738, 11.297], [3.463, 7.364, 16.035], [6.078, 7.355, 10.888], [8.803, 2.25, 14.533], [1.488, 5.639, 16.043], [0.14, 5.212, 9.771], [6.342, 1.71, 7.816], [2.511, 9.424, 8.639], [1.383, 8.343, 6.13], [0.064, 8.961, 13.37], [2.467, 2.821, 7.577], [5.47, 8.047, 7.51], [5.261, 2.635, 7.0], [6.863, 1.214, 11.348], [9.355, 0.16, 6.766], [1.267, 4.969, 6.78], [10.402, 2.577, 6.691], [9.43, 6.233, 9.166], [3.481, 10.419, 5.981], [10.253, 1.352, 8.941], [1.644, 10.116, 9.768], [5.272, 6.526, 9.762], [2.72, 5.62, 6.46], [6.662, 4.844, 12.613], [10.169, 4.506, 11.196], [5.858, 2.136, 9.297], [4.325, 2.111, 11.414], [2.966, 1.475, 12.036], [7.583, 8.795, 6.181], [6.082, 9.27, 6.646], [5.806, 2.354, 10.869], [4.633, 9.434, 12.599], [8.994, 7.682, 9.69], [2.229, 6.995, 5.696], [10.158, 0.32, 11.338], [9.071, 9.065, 6.837], [2.196, 9.582, 5.411], [9.314, 1.02, 15.372], [1.453, 8.596, 7.736], [3.56, 4.339, 5.793], [7.485, 7.7, 10.25], [3.37, 10.364, 7.622], [9.796, 8.262, 11.001], [4.518, 7.212, 8.519], [3.714, 2.834, 6.48], [8.494, 3.532, 15.491], [5.753, 10.358, 13.345], [7.117, 0.532, 12.758], [9.787, 4.263, 12.73], [2.602, 2.075, 13.456], [0.668, 0.852, 10.197], [6.273, 3.807, 11.446], [3.457, 1.497, 5.55], [-0.033, 9.95, 22.122], [3.471, 2.176, 22.33], [3.505, 3.546, 18.531], [0.177, 6.282, 18.391], [7.134, 0.969, 18.47], [6.97, 0.704, 23.71], [1.406, 2.878, 16.582], [6.966, 9.95, 22.123], [6.01, 6.694, 16.075], [5.208, 3.559, 20.478], [1.724, 0.826, 20.099], [5.218, 7.111, 24.141], [6.97, 4.89, 20.079], [3.469, 0.703, 23.709], [8.697, 2.177, 19.021], [6.962, 9.97, 19.988], [1.696, 7.568, 19.035], [1.718, 8.542, 22.606], [8.719, 3.295, 22.626], [8.717, 4.669, 24.095], [1.72, 1.854, 24.146], [8.901, 7.613, 18.152], [5.219, 8.541, 22.606], [-0.039, 10.211, 20.02], [1.749, 2.329, 18.565], [5.148, 2.248, 18.592], [4.642, 6.458, 14.529], [3.484, 4.856, 20.01], [3.491, 10.212, 19.951], [6.968, 5.961, 23.72], [3.468, 5.961, 23.72], [5.229, 8.788, 20.416], [8.718, 7.11, 24.141], [5.217, 9.915, 24.073], [5.235, 0.774, 20.06], [1.716, 4.669, 24.095], [5.22, 3.293, 22.627], [8.268, 4.921, 12.799], [5.327, 5.942, 19.516], [-0.246, 3.631, 18.579], [-0.032, 5.96, 23.719], [8.562, 6.065, 19.824], [3.466, 4.701, 22.141], [-0.031, 0.704, 23.709], [0.186, 8.834, 18.481], [1.686, 3.581, 20.339], [9.027, 8.645, 16.465], [-0.033, 4.702, 22.139], [5.218, 4.669, 24.094], [6.969, 4.703, 22.14], [1.762, 6.103, 20.415], [-0.031, 2.179, 22.33], [8.721, 9.914, 24.074], [1.717, 7.11, 24.139], [3.974, 4.857, 15.969], [3.469, 7.424, 22.324], [-0.033, 7.424, 22.322], [8.719, 8.54, 22.606], [8.763, 8.802, 20.343], [8.476, 5.96, 16.941], [1.72, 3.293, 22.626], [8.719, 1.853, 24.148], [6.968, 7.424, 22.323], [6.97, 2.179, 22.332], [7.394, 1.687, 13.852], [8.702, 3.57, 20.555], [-0.082, 5.023, 20.051], [5.221, 1.853, 24.148], [1.72, 9.916, 24.074], [1.697, 8.845, 20.558], [3.423, 1.054, 18.268], [3.464, 9.949, 22.121], [8.181, 9.802, 12.659], [5.626, 2.428, 16.684], [0.822, 10.153, 15.985], [5.098, 7.561, 18.095], [3.283, 8.784, 18.488], [7.083, 3.66, 18.484], [0.247, 4.975, 13.811], [6.562, 4.393, 16.321], [8.578, 7.188, 14.497], [10.21, 4.614, 16.67], [3.073, 6.125, 18.226], [4.261, 8.245, 13.59], [6.887, 10.435, 16.133], [2.274, 3.88, 14.61], [-0.15, 1.098, 18.416], [6.019, 4.774, 14.081], [7.007, 8.62, 18.358], [1.919, 7.245, 12.055]]}, "notes_on_the_results": {"known_limit": "Where our DFT code holds a lanthanide's 4f shell in the core, it uses pslibrary's PAW files with an added f projector. That projector was set by agreement with VASP, so a repeat in VASP isn't wholly independent. "}, "run_times": ["melt and quench of 2 cells with the learned potential PET-MAD, 64 runs (162 atoms): 3,016 to 5,166 s each on 4 vCPUs (AMD EPYC, Intel Xeon).", "r²SCAN relaxation in our DFT code, 126 runs (162 atoms): 286 to 3,027 s each on 16 vCPUs (AMD EPYC, Intel Xeon).", "HSE06 single point in our DFT code, 4 runs (162 atoms): 567 to 840 s each on 16 vCPUs (AMD EPYC)."]}